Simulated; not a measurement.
{"formula": "Ti3Ni5", "space_group": "P4/mmm", "property": "plasma frequency and Fermi velocity", "method": {"name": "r²SCAN", "program": "The DFT code and BoltzTraP2 26.3.1", "known_error": "In our tests on 28 metals, its plasma frequencies missed the measured ones by 13% in the median and were mostly too high, most of all in the magnets Fe and FeSn, at 1.7 and 2.6 times the measured."}, "notes": ["BoltzTraP2 interpolated the bands from 462 irreducible k-points. The sums over the Fermi surface are at 300 K, without spin–orbit coupling. The plasma frequency is Drude's, unscreened. All electrons are taken to have one mean free path λ, which isn't calculated. Correlations that make electrons heavier are left out."], "structure": {"cell": {"a": 3.072, "c": 10.568}, "sites": [["Ti", "1a", 0, 0, 0], ["Ti", "2h", 0.5, 0.5, 0.3604], ["Ni", "1b", 0, 0, 0.5], ["Ni", "2g", 0, 0, 0.2509], ["Ni", "2h", 0.5, 0.5, 0.1225]], "relaxed_in": "r²SCAN", "starting_structure": "a calculated one from the Alexandria database"}, "values": {"plasma_frequency_eV": 3.85, "rms_fermi_velocity_1e5_m_per_s": 3.59, "resistivity_times_mean_free_path_1e-16_ohm_m2": 12.4, "lowest_plasma_frequency_eV": 2.24, "highest_plasma_frequency_eV": 4.44, "resistivity_times_mean_free_path_along_best_axis_1e-16_ohm_m2": 9.31, "resistivity_times_mean_free_path_along_worst_axis_1e-16_ohm_m2": 36.4}, "ground_state": {"method": "r²SCAN", "program": "dft", "energy_above_hull_meV_per_atom": 31, "magnetic_order": "none"}, "notes_on_the_results": {"notes": ["The plasma frequency is 4.44 eV in the ab plane and 2.24 along c, with a root mean square of 3.85. On their own k-mesh, these sums have 0.55 states per eV and atom at the Fermi level.", "The resistivity times λ is 9.31 × 10⁻¹⁶ Ω m² in the ab plane and 36.4 along c, with a harmonic mean of 12.4."]}, "run_times": {"this_property": ["r²SCAN single point with band energies, 2 runs (8 atoms, 486 k-points): 14 s (bands at 84 k-points) and 25 s (bands at 207 k-points) on 4 vCPUs (AMD EPYC).", "r²SCAN single point with band energies, 3 runs (8 atoms, 486 k-points): from 9 s to 13 s (both of those: bands at 320 k-points) on 16 vCPUs (AMD EPYC), summing to 35 s.", "BoltzTraP2, band interpolation and Boltzmann transport, 3 runs (8 atoms, 6 bands): from 4 s (84 irreducible k-points) to 5 s (462 irreducible k-points) on 4 vCPUs (AMD EPYC), summing to 13 s.", "Together these used 13 vCPU-minutes."]}}